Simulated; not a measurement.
{"formula": "CsBr", "space_group": "Pm-3m", "property": "the gap and the moments in HISS, a hybrid with two range separations", "method": {"name": "a middle-range hybrid, starting from the crystal as relaxed in r²SCAN+rVV10", "program": "dft", "run_in": "HISS", "in_general": "HISS has exact exchange only at middle range (Lucero et al., 2012). Spin–orbit coupling and zero-point motion are left out. Allowing for those, in our tests it usually beat HSE06 in main-group semiconductors above 1.5 eV (tetrahedral ones mostly within 0.3), copper and silver halides, and wide-gap ionic crystals, though there it stays too narrow. Narrower gaps were too wide, and transition-metal oxides' by up to 3 eV. The DFT code gives the levels and the moments, and our own scripts find the band edges among them.", "caveats": ["The authors of HISS fitted its three parameters partly to the band gaps of a small set of solids, and this crystal may have been among them."]}, "notes": ["The DFT code calculated the crystal as relaxed in r²SCAN+rVV10, with no atom moved, in HISS, which has exact exchange only at middle range, on PBE: at most 36%, where two electrons are 0.8 Å apart, and none where they meet or are far apart."], "structure": {"cell": {"a": 4.261}, "sites": [["Cs", "1a", 0, 0, 0], ["Br", "1b", 0.5, 0.5, 0.5]], "relaxed_in": "r²SCAN+rVV10", "starting_structure": "a measured one from the Crystallography Open Database"}, "values": {"band_gap_by_HISS_in_eV": 6.3, "excess_of_the_least_direct_gap_over_the_band_gap_by_HISS_in_eV": 0}, "notes_on_the_results": {"notes": ["Band gap (HISS): 6.30 eV, direct, at Γ. r²SCAN+rVV10's own gap is 5.29 eV, and direct."]}, "run_times": {"this_calculation": ["HISS single point with band energies (2 atoms, 54 k-points, bands at 3 k-points): 10 s on 16 vCPUs (AMD EPYC)."]}}